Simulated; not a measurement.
{"formula": "BaIrGe", "space_group": "P2_13", "property": "orbital make-up of the electronic states", "method": {"name": "r²SCAN, with Löwdin's projections of the states", "program": "our DFT code", "known_error": "In our tests on 61 crystals, our DFT code and VASP agreed within 0.05 eV on a centre and 1 point on a share nine times in ten, but another choice of orbitals often changes a share by 10 to 60% of itself, and typically moves a centre by 0.1 eV, or by 0.3 for an early metal's d and 0.7 for a metal's p."}, "notes": ["Our DFT code projects the states on free atoms' orbitals, made orthogonal by Löwdin's method, and our own script averages over energy, so counts and shares are approximate.", "A shell's centre is the mean energy of the middle 80% of its filled states, over all its element's atoms, and its marks are the means around their 10% and 90% points. Its count includes its share of the bonds, so a formally empty shell has one too.", "Energies are from the Fermi level, and states are counted down to −12 eV, or −17 for Ba 5p, Ge 4s and Ge 4p. A shell may have gaps between its marks, so its centre is a mean and needn't be a level. Weight in a distant band can pull a mark far out, and the centre too.", "Densities of states are of both spins, and are converged to about 5%, except beside narrow peaks and in dips. Those at the Fermi level are averaged over about 0.1 eV, so beside a steep edge they take in its tail.", "The rest of the states lies in shells that aren't named, such as most elements' outer s, or in no orbital, as between the atoms. Most metals' empty p shells aren't projected on, so their neighbours' counts and shares take in part of that weight.", "The empty d shell of Ba is projected on for the shares, and not for the counts.", "The d shell of Ba is wide enough to take in part of the neighbours' states, so its weight at the Fermi level can be too high.", "These states are calculated without spin–orbit coupling, which would split Ba 5p and Ir 5d."], "values": {"filled_shells": {"Ba 5p": {"electrons_per_atom": 6.0, "centre_eV": -13.48, "lower_mark_eV": -13.8, "upper_mark_eV": -12.9}, "Ir 5d": {"electrons_per_atom": 8.4, "centre_eV": -2.25, "lower_mark_eV": -4.0, "upper_mark_eV": -1.1}, "Ge 4s": {"electrons_per_atom": 1.6, "centre_eV": -8.78, "lower_mark_eV": -9.5, "upper_mark_eV": -4.8}, "Ge 4p": {"electrons_per_atom": 3.1, "centre_eV": -2.94, "lower_mark_eV": -4.9, "upper_mark_eV": -0.5}}, "states_at_the_fermi_level_per_eV_per_atom": 0.7, "mean_states_per_eV_per_atom_in_ranges_from_the_fermi_level": {"−1.5 to 0 eV": 0.66, "−0.3 to 0 eV": 0.52, "0 to 0.3 eV": 0.72, "0 to 1.5 eV": 0.37}, "shares_at_the_fermi_level_percent": {"Ge 4p": 32, "Ir 5d": 32, "Ba 5d": 23, "Ge 4s": 2, "the rest": 11}, "states_at_the_fermi_level_per_eV_per_atom_of_its_element": {"Ba 5d": 0.49, "Ir 5d": 0.67, "Ge 4s": 0.05, "Ge 4p": 0.67}}, "structure": {"cell": {"a": 6.758}, "sites": [["Ba", "4a", 0.1024, 0.1024, 0.1024], ["Ir", "4a", 0.8417, 0.8417, 0.8417], ["Ge", "4a", 0.4007, 0.4007, 0.4007]], "relaxed_in": "r²SCAN", "starting_structure": "a calculated one from the Alexandria database"}, "ground_state": {"method": "r²SCAN", "program": "our DFT code", "energy_above_hull_meV_per_atom": 13, "magnetic_order": "none"}, "notes_on_the_results": {"notes": ["Within 1.5 eV of the Fermi level the density of states, per eV and atom and averaged over about 0.1 eV, is highest (1.52) at −1.40 eV. It stays above half of that from −2.12 to −1.27 eV, which reaches beyond those 1.5 eV. Within 1.5 eV of the Fermi level it is lowest (0.15) at +1.05 eV.", "The remaining notes are on the crystal's structure and ground state.", "The crystal lies 13 meV per atom above another structure of this formula, one from OQMD in space group P4/nmm."]}, "run_times": {"this_property": ["Our DFT code, r²SCAN single point with density of states, 2 runs (12 atoms, 6×6×6 k-mesh, 10×10×10 k-mesh for the density of states): 24 s each on 16 vCPUs (AMD EPYC).", "Of these, the runs added for the analysis of the shells (methods run: r²SCAN) used 6.4 vCPU-minutes.", "Of these, the runs added for the analysis of the Fermi level (methods run: r²SCAN) used 6.4 vCPU-minutes.", "A calculation may also rest on runs that weren't added for it."]}}